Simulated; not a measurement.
{"formula": "MnF2", "space_group": "Pbcn", "property": "dielectric response", "method": {"name": "r²SCAN+U (U = 1.7 eV on Mn) finite displacements for the vibrations and the Born charges, by forces and Berry phases, and HSE06 perturbation theory for the electronic permittivity, at 0 K, in its magnetic order and averaged over that order's domains", "program": "dft", "known_error": "In our tests of this method on magnetic insulators in which HSE06 gave a value, most of them with a U, the electronic permittivity was typically 5% from the measured one (12 crystals, whose mean errors reached 10%), and the static one typically 7% (15, many measured at room temperature, whose mean errors reached 21%)."}, "notes": ["Perturbation theory here doesn't take r²SCAN with spin, so the electronic permittivity is HSE06's, on the same structure.", "The indices and the reflectance, at normal incidence, hold well below the gap and above the vibrations, and the polarisability is by Clausius and Mossotti's relation. A single permittivity is a mean over directions, and the single index and the reflectance follow from the mean electronic permittivity. The principal indices are listed lowest first, and the birefringence is their spread.", "Tensors have x along a and y in the plane of a and b, and a Born tensor is that of the atom at its site's listed position, with a row for each direction of the field.", "The listed frequencies are harmonic, at Γ and transverse, with each degenerate set given once. Stability away from Γ wasn't calculated.", "The remaining notes are on the crystal's structure and ground state.", "In our tests on five chlorides and bromides, the gap in r²SCAN with a U was up to 1.5 eV too narrow. We have tested no fluoride, whose gap may be several eV too narrow.", "r²SCAN+U can choose the wrong magnetic order, or give one to a crystal that really has none."], "caution": "The crystal's structure or ground state is in some doubt; see the notes after the results.", "values": {"static_permittivity": 8.04, "electronic_permittivity": 2.31, "ionic_permittivity": 5.74, "refractive_index": 1.52, "principal_refractive_indices": [1.515, 1.515, 1.526], "birefringence": 0.012, "reflectance_below_the_gap": 0.042, "electronic_polarisability_Å3_per_formula_unit": 2.8, "static_permittivity_tensor": [[7.94, 0, 0], [0, 7.39, 0], [0, 0, 8.8]], "electronic_permittivity_tensor": [[2.3, 0, 0], [0, 2.29, 0], [0, 0, 2.33]], "born_charges_e": [{"site": "Mn", "mean": 2.34, "tensor": [[2.31, 0, -0.09], [0, 2.31, 0], [-0.06, 0, 2.41]]}, {"site": "F", "mean": -1.17, "tensor": [[-1.15, -0.32, -0.25], [-0.34, -1.16, 0.02], [-0.24, 0.06, -1.2]]}], "infrared_active_frequencies_cm-1": [88, 129, 168, 168, 234, 281, 302, 316, 330, 367, 406], "permittivity_that_each_adds": [0.9, 1.02, 0.91, 0.19, 0.57, 0.01, 0.13, 0.76, 0.67, 0.55, 0.03], "other_optical_frequencies_cm-1": [97, 107, 139, 148, 167, 167, 172, 178, 194, 197, 230, 256, 266, 289, 296, 299, 323, 385, 391, 397, 417, 472], "highest_polar_longitudinal_frequency_cm-1": 508}, "measured": ["Measured on MnF2 (rutile, P42/mnm): electronic permittivity 2.25 (single crystal, along c, infrared reflectivity).", "Measured on MnF2 (P42/mnm): highest zone-centre phonon 476 cm⁻¹ (polarized Raman scattering at room temperature).", "Measured on MnF2 (rutile, P42/mnm): highest zone-centre phonon 476 cm⁻¹ (single crystal, 298 K, B2g, highest Raman-active mode; infrared modes not listed, Raman scattering).", "Measured on MnF2 (rutile, antiferromagnetic, P42/mnm): highest zone-centre phonon 480.5 cm⁻¹ (5 K, Raman scattering).", "Measured on MnF2 (rutile, P42/mnm): refractive index 1.476 (single crystal).", "Measured on MnF2 (P42/mnm): size of the birefringence 0.029 (at 632 nm)."], "structure": {"cell": {"a": 4.956, "b": 5.817, "c": 5.365}, "sites": [["Mn", "4c", 0, 0.1708, 0.25], ["F", "8d", 0.2285, 0.1059, 0.5789]], "relaxed_in": "r²SCAN+U (U = 1.7 eV on Mn)", "starting_structure": "a calculated one from the Materials Project"}, "ground_state": {"method": "r²SCAN+U", "program": "dft", "energy_above_hull_meV_per_atom": 0, "magnetic_order": "antiferromagnetic"}, "notes_on_the_results": {"notes": ["Of the 5.74 that the ions add to the mean permittivity, 1.02 comes from the vibration at 129 cm⁻¹ (kinetic energy 75% F and 25% Mn), 0.91 from that at 168 cm⁻¹ (82% F and 18% Mn) and 0.90 from that at 88 cm⁻¹ (88% F and 12% Mn). The polar vibrations' mean frequency, weighted by what each adds and taken over inverse squares, is 153 cm⁻¹.", "The lowest optical vibration's kinetic energy is 88% F and 12% Mn, and the highest one's 98% F.", "The structure's symmetry forbids piezoelectricity.", "For comparison, the crystal was relaxed again and calculated wholly in PBEsol, with a U of 3.9 eV on Mn. Its volume there is 0.9% larger. Its gap on the k-mesh is then 3.52 eV. That gives a mean electronic permittivity of 2.51 and a static one of 8.47, with the lowest vibration at 90 cm⁻¹. That relaxation, and any run in PBEsol with phonons or Berry phases, count in this record's times, but not in its values.", "The remaining notes are on the crystal's structure and ground state.", "The crystal's relaxation began in space group P-42m with 12 atoms in the primitive cell, and didn't keep that symmetry.", "The pattern of the opposed spins is in doubt, since the order that was lowest in rougher runs seems to lack a change of structure by which the ground state gained. In rougher runs, whose k-points may differ, another magnetic order lies only 2.5 meV per Mn below the one that is given, and has a gap in r²SCAN+U that is about 0.4 eV wider.", "Against the structure on which the magnetic orders were first compared, the lowest one's relaxation strains the crystal by up to 4.2% and shifts atoms by up to 0.80 Å."]}, "run_times": {"this_property": ["r²SCAN+U finite-difference Γ-point phonons with their ground state (12 atoms, 60 k-points, spin-polarised): 4.8 min on 16 vCPUs (AMD EPYC).", "r²SCAN+U single point with Berry-phase polarisation (12 atoms, 100 k-points, spin-polarised): 75 s on 4 vCPUs (AMD EPYC).", "r²SCAN+U single point with Berry-phase polarisation, 18 runs (12 atoms, 100 k-points, spin-polarised): 28 to 45 s each on 16 vCPUs (AMD EPYC), summing to 11 min.", "HSE06 single point (12 atoms, 3×3×3 k-mesh, spin-polarised): 22 s on 16 vCPUs (AMD EPYC).", "HSE06 DFPT permittivity and Born charges with their ground state (12 atoms, 3×3×3 k-mesh, spin-polarised): 6.5 min on 16 vCPUs (AMD EPYC).", "PBEsol+U single point, 2 runs (spin-polarised): 21 s (24 atoms, 30 k-points) and 27 s (12 atoms, 240 k-points) on 4 vCPUs (AMD EPYC).", "PBEsol+U single point (24 atoms, 120 k-points, spin-polarised): 16 s on 16 vCPUs (AMD EPYC).", "PBEsol+U relaxation (24 atoms, 30 k-points, spin-polarised, 6 steps): 19 s on 16 vCPUs (AMD EPYC).", "PBEsol+U single point with band energies, 3 runs (12 atoms, 240 k-points, spin-polarised): from 11 s (bands at 27 k-points) to 20 s (bands at 128 k-points) on 16 vCPUs (AMD EPYC), summing to 43 s.", "PBEsol+U DFPT Γ-point phonons, permittivity and Born charges with their ground state (12 atoms, 60 k-points, spin-polarised): 3.1 min on 16 vCPUs (AMD EPYC).", "Together these used 7.3 vCPU-hours."]}}